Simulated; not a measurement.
{"property": "capture of carriers at a defect's level", "host": "diamond", "formula": "C", "space_group": "Fd-3m", "defect": "F on a site of C", "symbol": "F_C", "level": "(0/-1)", "series": ["Capture at the levels of F_C in diamond", "Capture at the (0/-1) level of F_C in diamond, alone and with a neighbouring defect", "Capture at the (0/-1) level of defects on a site of C in diamond", "Capture at the (0/-1) level of F on a group-IV site, in several hosts"], "method": "Every value is calculated by DFT, and not measured, in our plane-wave PAW DFT code. Each is under its method's name: the screened hybrid HSE06; DD-r²SCAN, which is r²SCAN with a share of 1/ε∞ = 0.173 of unscreened exact exchange; the middle-range hybrid HISS; or plain r²SCAN, whose gap is too narrow. The cell has 216 sites, on r²SCAN's lattice, with a shifted 2×2×2 k-mesh and smooth cutoffs centred on 510 eV (HSE06 and HISS) and 570 eV (DD-r²SCAN and r²SCAN). Each charge's start came from a search of many sites, shapes and spins in r²SCAN and HSE06. HSE06 relaxed those starts. To find two states that a downhill path joins, one charge's structure is then given the other charge and relaxed. Each method relaxed both states at those spins, and followed each along the line through the minima, with closed shells kept unpolarised. Lower electronic states were searched for at both minima's structures, and not at the other points. The points take a looser SCF tolerance than the default, which moved a test's energy by under 0.2 meV. Where the carrier leaves its orbital on the defect, the difference of the two curves is extended as a straight line. Levels have Kumagai and Oba's correction (Phys. Rev. B 89, 195205), and count from that method's own band edges. Cross-sections follow Alkauskas, Yan and Van de Walle (Phys. Rev. B 90, 075202), on each method's anharmonic curves. All take HSE06's electron–phonon coupling with the bands within 26 meV of the edge, uncorrected for the cell's charge, and a point charge's Sommerfeld factor at HSE06's harmonic mean mass. That analysis is by our own code. There is no spin–orbit coupling, dispersion term, vibrational entropy or narrowing of the gap by vibrations.", "lab_check": {"result": "This kind missed most of the marks that were set before it was compared with measurements. Only its levels passed. The figures are HSE06's, mostly for Si, Ge and GaN, and no gate oxide or silicon nitride was checked.", "levels": "Passed in HSE06 and DD-r²SCAN, and missed in the other two. 55 of 57 were found, and missed by 0.13 eV on average (10% of the gap), and by up to 0.67. DD-r²SCAN's missed by 0.13, HISS's by 0.18 and r²SCAN's by 0.28. Differences within a host missed by 0.14 eV, which is 90% of their mean size, though those over 0.2 eV had the right sign in 93% of pairs. The only three in oxides (Ga₂O₃ and ZnO) were all about 0.4 eV too shallow (34 to 71% of their depth). HSE06's gaps of GaN and AlN are 8% too narrow, and the other hybrids' 5 to 16% too wide. Oxides' gaps may be further off.", "relaxation_energies": "Missed. 20 were too large by 0.17 eV on average (53% of the measured mean), as an offset and not a factor, and the other hybrids' were larger still. In GaN about 0.07 eV of that comes from how the measured ones are defined. Changes within a host were good to 28%, and those over 0.1 eV had the right sign in 96% of pairs. Ten phonon energies were 37% too low, largely as they leave out the ions beyond the cell.", "light": "Missed. All 16 energies were too low, by 0.45 eV on average (17%; DD-r²SCAN's missed by 12% and HISS's by 11%) and by up to 1.3 in ZnO, though changes over 0.2 eV within a host all had the right sign. Ten widths in GaN were within 11% on average, but their order was unreliable.", "cross_sections": "Missed badly. 30 of 44 got a value. The 16 that release under three times their relaxation energy were off by a median factor of 10, and by up to 10⁵. The other 14 were off by a median factor of about 6,000, and by up to 10¹⁰ or more, nearly all too low, as were all 7 at attractive centres.", "barriers": "Missed. The cross-sections' own had a value for only 11, which missed by 0.02 eV on average, or as much as their size. Of the 16 classical barriers on the curves, 8 were under 0.1 eV, and the rest were 0.12 to 2.3 eV. So a high barrier or a small cross-section here doesn't show that the real capture is slow."}, "known_error": "A random sample, of 69 levels of 25 defects, was repeated in HSE06 in a cell about twice as large, at one k-point. In gaps over 2 eV the levels moved by 0.3% of the gap on average, the relaxation energies by 1.5% of their mean and the barriers by 5% of theirs. In narrower gaps those were 1.3%, 7% and 27%, the last mostly in a few cases. Cross-sections typically moved under twofold, but at worst by over 10⁵ (in Ge). By the later, fuller set of those repeats, about one in nine distances between the minima, and one in seven Huang–Rhys factors, moved by 10% or more. Searching 26 crossings in all coordinates changed their barriers by about 20% of their mean, and lowered 5 by over 0.1 eV. In a small cell, VASP's HSE06 repeated 172 sums of the two relaxation energies to 0.3% of their mean in the wider gaps, and to 0.5% in the narrower. In one more it ended in another electronic state, and was 55% higher. A barrier that rests on an extended curve is rough. Searching 47 defects again, with three times the random moves, found a state that was over 0.1 eV lower at 5 of their 154 stable charges (3%), all in oxides.", "definitions": "Q is the mass-weighted distance along the straight line from the higher charge's minimum (x = 0) to the lower's (x = 1). A charge's relaxation energy is its energy at the other's structure above its own minimum. Its phonon energy is from the cell's curvature along Q about that minimum, and its Huang–Rhys factor counts the phonons in its relaxation. A barrier on the curves is the least classical energy at which the two states meet, with the carrier at its band's edge. Tunnelling or a crossing off the line can make a real activation energy far lower, and a repulsive centre's field adds to it. Marcus's is (released − λ)²/4λ, for the mean relaxation energy λ, where the two are within twofold. A capture is inverted if it releases more than the final charge's relaxation energy. Light's energies are vertical ones, between the level and that band's edge. They're given where they lie in the gap and both charges keep the carrier on the defect, and don't show that it glows. A width is at half height, for a Gaussian. It takes one vibration along the line for all those in the cell, and so is narrower than they would give wherever soft and stiff ones both take part. A cross-section is for direct capture by many phonons alone, into one final structure, and is the coefficient over √(3kT/m), with the density-of-states mass. It leaves out capture through excited or hydrogen-like states, other vibrations, Auger capture and light, so a real one can be far larger. The carrier is taken to be in its band, though many oxides trap holes by themselves. A host's atom between the sites, with an empty site beside it, has sometimes just swung aside by about 1 Å, with its bonds whole. A small v is a vacancy.", "notes_with_values_in_HSE06_unless_they_name_another_method": ["Some of these results are doubtful; see the notes after them."], "band_gap_eV": {"HSE06": 5.3, "DD-r²SCAN": 5.59, "HISS": 6.02, "r²SCAN": 4.36}, "level_above_valence_band_eV": {"HSE06": 3.49, "DD-r²SCAN": 3.79, "HISS": 4.19, "r²SCAN": 2.96}, "distance_between_the_minima_u½Å": {"HSE06": 0.41, "DD-r²SCAN": 0.42, "HISS": 0.46, "r²SCAN": 0.37}, "longest_move_of_an_atom_Å": {"HSE06": 0.06, "DD-r²SCAN": 0.06, "HISS": 0.07, "r²SCAN": 0.06}, "states": [{"charge": 0, "net_spin_μB": 1, "structure_in_HSE06": "One F lies 0.43 Å from a 4-fold site of C, with 1 C at 1.34 Å.", "relaxation_energy_eV": {"HSE06": 0.08, "DD-r²SCAN": 0.09, "HISS": 0.1, "r²SCAN": 0.07}, "phonon_energy_meV": {"HSE06": 63, "DD-r²SCAN": 64, "HISS": 63, "r²SCAN": 65}, "Huang_Rhys_factor": {"HSE06": 1.3, "DD-r²SCAN": 1.4, "HISS": 1.6, "r²SCAN": 1.1}}, {"charge": -1, "net_spin_μB": 2, "structure_in_HSE06": "One F lies 0.50 Å from a 4-fold site of C, with 1 C at 1.31 Å.", "relaxation_energy_eV": {"HSE06": 0.07, "DD-r²SCAN": 0.08, "HISS": 0.09, "r²SCAN": 0.07}, "phonon_energy_meV": {"HSE06": 62, "DD-r²SCAN": 63, "HISS": 61, "r²SCAN": 64}, "Huang_Rhys_factor": {"HSE06": 1.2, "DD-r²SCAN": 1.3, "HISS": 1.5, "r²SCAN": 1.0}}], "electron_capture": {"reaction": "F_C(0) + e⁻ → F_C(-1)", "centre": "neutral", "energy_released_eV": {"HSE06": 1.81, "DD-r²SCAN": 1.8, "HISS": 1.83, "r²SCAN": 1.4}, "barrier_on_the_curves_eV": {"HSE06": "over 2.5", "DD-r²SCAN": "over 2.5", "HISS": "over 2.5", "r²SCAN": "over 2.5"}, "Marcus's_barrier_eV": {"HSE06": "over 2.5", "DD-r²SCAN": "over 2.5", "HISS": "over 2.5", "r²SCAN": "over 2.5"}, "emitted_light_eV": {"HSE06": 1.73, "DD-r²SCAN": 1.72, "HISS": 1.74, "r²SCAN": 1.33}, "its_width_at_0_K_eV": {"HSE06": 0.16, "DD-r²SCAN": 0.16, "HISS": 0.17, "r²SCAN": 0.15}, "absorbed_light_that_frees_the_carrier_eV": {"HSE06": 1.89, "DD-r²SCAN": 1.89, "HISS": 1.93, "r²SCAN": 1.47}, "doubts_on_the_cross_section": "In HSE06 the capture releases over three times its relaxation energy, where one vibration gives far too little, and other routes usually take over.", "direct_multiphonon_cross_section_at_300_K_cm²": {"HSE06": "under 1e-24", "DD-r²SCAN": "under 1e-24", "HISS": "under 1e-24", "r²SCAN": "under 1e-24"}, "in_HSE06": {"coupling_eV_per_u½Å": 0.016, "coupling_taken_at": "F_C(-1)", "Sommerfeld_factor_at_300_K": 1.0}}, "hole_capture": {"reaction": "F_C(-1) + h⁺ → F_C(0)", "centre": "attractive", "energy_released_eV": {"HSE06": 3.49, "DD-r²SCAN": 3.79, "HISS": 4.19, "r²SCAN": 2.96}, "barrier_on_the_curves_eV": {"HSE06": "over 2.5", "DD-r²SCAN": "over 2.5", "HISS": "over 2.5", "r²SCAN": "over 2.5"}, "Marcus's_barrier_eV": {"HSE06": "over 2.5", "DD-r²SCAN": "over 2.5", "HISS": "over 2.5", "r²SCAN": "over 2.5"}, "emitted_light_eV": {"HSE06": 3.41, "DD-r²SCAN": 3.7, "HISS": 4.09, "r²SCAN": 2.89}, "its_width_at_0_K_eV": {"HSE06": 0.17, "DD-r²SCAN": 0.18, "HISS": 0.19, "r²SCAN": 0.16}, "absorbed_light_that_frees_the_carrier_eV": {"HSE06": 3.56, "DD-r²SCAN": 3.87, "HISS": 4.28, "r²SCAN": 3.03}, "doubts_on_the_cross_section": "In HSE06 the capture releases over three times its relaxation energy, where one vibration gives far too little, and other routes usually take over. An attractive centre often captures much faster through its hydrogen-like states.", "direct_multiphonon_cross_section_at_300_K_cm²": {"HSE06": "under 1e-24", "DD-r²SCAN": "under 1e-24", "HISS": "under 1e-24", "r²SCAN": "under 1e-24"}, "in_HSE06": {"coupling_eV_per_u½Å": 0.028, "coupling_taken_at": "F_C(0)", "Sommerfeld_factor_at_300_K": 16.0}}, "agreement_between_methods": {"the_level_lies": {"in the gap's upper half": "HSE06, DD-r²SCAN, HISS and r²SCAN"}, "the_lower_barrier_on_the_curves_is": {"neither, within 0.05 eV or both too high": "HSE06, DD-r²SCAN, HISS and r²SCAN"}, "the_electron's_capture_is": {"inverted": "HSE06, DD-r²SCAN, HISS and r²SCAN"}, "the_hole's_capture_is": {"inverted": "HSE06, DD-r²SCAN, HISS and r²SCAN"}, "range_of_λ_among_the_hybrids_as_percent_of_its_mean": 21}, "atoms_in_HSE06": {"bonds_and_near_distances_that_change_most_Å_from_0_to_-1": ["C1–F1 1.336 → 1.313", "C9–C4 1.470 → 1.460", "C8–C3 1.470 → 1.460", "C7–C2 1.469 → 1.460", "C6–C11 1.520 → 1.513", "C10–C5 1.520 → 1.513"], "columns": "atom | place at x = 0, in Å from the defect's middle | move to x = 1, in Å | moments at x = 0 and 1, in μB", "nearest_atoms": ["F1 | 0.00 0.00 0.00 | 0.04 0.04 0.03 | 0.07 0.15", "C1 | 0.78 0.78 0.77 | 0.02 0.02 0.02 | 0.01 0.00", "C2 | -1.31 -1.31 0.78 | 0.01 0.01 -0.02 | -0.50 0.39", "C3 | -1.31 0.79 -1.32 | 0.01 -0.03 0.01 | 0.53 0.39", "C4 | 0.79 -1.31 -1.32 | -0.03 0.01 0.01 | 0.53 0.39", "C5 | 1.57 -0.23 1.56 | 0.01 0.01 0.01 | 0.00 0.00", "C6 | 1.57 1.57 -0.23 | 0.01 0.01 0.01 | 0.00 0.00", "C7 | -2.05 -2.05 -0.26 | 0.00 0.00 0.00 | -0.04 0.03", "C8 | -2.05 -0.24 -2.06 | 0.00 0.00 0.00 | 0.04 0.03", "C9 | -0.24 -2.05 -2.06 | 0.00 0.00 0.00 | 0.04 0.03", "C10 | 2.45 0.65 2.44 | 0.01 0.00 0.01 | 0.00 0.00", "C11 | 2.45 2.45 0.64 | 0.01 0.01 0.00 | 0.00 0.00"]}, "curves_in_HSE06": {"columns": "x | Q in u½Å | the cell's energy in eV above its own minimum, of F_C(0) | of F_C(-1). Brackets mark a point that the curve leaves out, as one charge's electrons are changing their state there or before it, and a dash one that wasn't obtained.", "points": ["-5.93 | -2.43 | 2.598 | 3.242", "-4.31 | -1.76 | 1.394 | 1.945", "-2.79 | -1.14 | 0.592 | 1.012", "-1.32 | -0.54 | 0.136 | 0.391", "0.00 | 0.00 | 0.000 | 0.075", "0.25 | 0.10 | 0.005 | 0.042", "0.50 | 0.20 | 0.020 | 0.019", "0.75 | 0.31 | 0.045 | 0.005", "1.00 | 0.41 | 0.081 | 0.000", "2.35 | 0.96 | 0.461 | 0.146", "3.72 | 1.52 | 1.183 | 0.615", "5.05 | 2.07 | 2.235 | 1.416", "6.39 | 2.62 | 3.685 | 2.617"]}, "host_crystal": {"primitive_cell_Å": ["0.0000 1.7799 -1.7799", "-1.7799 -1.7799 0.0000", "0.0000 1.7799 1.7799"], "supercell_matrix": [[-3, 0, 3], [-3, 0, -3], [-3, -6, -3]], "nearest_image_Å": 10.7, "means_over_directions_in_r²SCAN": {"optical_permittivity": 5.78, "static_permittivity": 5.78}, "masses_of_one_band_and_valley_in_HSE06": {"electron": {"density_of_states": 0.48, "harmonic_mean": 0.37}, "hole": {"density_of_states": 0.61, "harmonic_mean": 0.33}}}, "notes_on_the_results": {"notes_with_values_in_HSE06_unless_they_name_another_method": ["F_C(0) has opposed moments, and may be a broken-symmetry stand-in for its true spin state."]}, "run_times": ["HSE06 relaxation and search for lower electronic states in our DFT code, 3 runs (216 atoms): 32 s each on one H100.", "HSE06 in our DFT code: both charges' relaxations, the points of both curves, and the searches for lower electronic states (216 atoms): 271 s on one H100.", "HSE06 relaxation of the perfect supercell, and band edges in the primitive cell, in our DFT code (216 atoms): 13 s on one H100.", "HSE06 electron–phonon couplings with the band edges in our DFT code (216 atoms): 215 s on one H100.", "DD-r²SCAN in our DFT code: both charges' relaxations, the points of both curves, and the searches for lower electronic states (216 atoms): 327 s on one H100.", "DD-r²SCAN relaxation of the perfect supercell, and band edges in the primitive cell, in our DFT code (216 atoms): 15 s on one H100.", "HISS in our DFT code: both charges' relaxations, the points of both curves, and the searches for lower electronic states (216 atoms): 346 s on one H100.", "HISS relaxation of the perfect supercell, and band edges in the primitive cell, in our DFT code (216 atoms): 24 s on one H100.", "r²SCAN in our DFT code: both charges' relaxations, the points of both curves, and the searches for lower electronic states (216 atoms): 3,325 s on 32 vCPUs (Intel Xeon).", "r²SCAN relaxation of the perfect supercell, and band edges in the primitive cell, in our DFT code (216 atoms): 71 s on 32 vCPUs (Intel Xeon)."]}